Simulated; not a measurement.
{"formula": "LaAlWO6", "space_group": "P312", "property": "infrared spectrum", "method": {"name": "r²SCAN, from the harmonic vibrations at Γ and the Born charges", "program": "dft", "known_error": "In our tests of r²SCAN on 200 measured infrared and Raman lines of 41 crystals, half of the frequencies were within 1.6% and nine in ten within 7%, soft ones worst, but no intensity was compared with a measurement."}, "notes": ["By symmetry, the optical modes are 3A1, seen in Raman spectra alone; 5A2, seen in infrared spectra alone; and 8E, seen in both Raman and infrared spectra.", "Only a few kinds of bond are examined in naming a mode's motion, so it may also stretch others.", "The lines are at their harmonic, transverse frequencies. Stability away from Γ wasn't calculated. Intensities are areas, averaged over directions and for a mole of the formula as it's written. A relative one has the largest as 100, and is null where symmetry forbids the line. Brackets give the direction of the field that is absorbed. Only the main shares of the kinetic energy are given.", "The values leave out spin–orbit coupling.", "The remaining notes are on the crystal's structure and ground state.", "In a wide-gap oxide of Ti, V, Nb, Ta, Mo or W, the gap in r²SCAN is typically 0 to 15% below the measured edge of absorption, by our tests."], "structure": {"cell": {"a": 5.065, "c": 5.185}, "sites": [["La", "1a", 0, 0, 0], ["Al", "1d", "1/3", "2/3", 0.5], ["W", "1f", "2/3", "1/3", 0.5], ["O", "6l", 0.002, 0.3804, 0.7057]], "relaxed_in": "r²SCAN", "starting_structure": "a calculated one from the Alexandria database"}, "values": {"infrared_active_lines": 13, "strongest_line_cm-1": 494, "its_intensity_km_per_mol": 2622, "total_intensity_km_per_mol": 10152, "highest_polar_longitudinal_frequency_cm-1": 786, "lines": [{"frequency_cm-1": 102, "symmetry": "A2 (∥ c)", "relative_intensity": 22, "raman_active": false, "kinetic_energy": "O 44%, La 36%, Al 19%"}, {"frequency_cm-1": 109, "symmetry": "E (⊥ c)", "relative_intensity": 21, "raman_active": true, "kinetic_energy": "La 67%, O 16%, W 15%"}, {"frequency_cm-1": 159, "symmetry": "A2 (∥ c)", "relative_intensity": 0, "raman_active": false, "kinetic_energy": "W 46%, Al 25%, La 23%"}, {"frequency_cm-1": 223, "symmetry": "E (⊥ c)", "relative_intensity": 7, "raman_active": true, "kinetic_energy": "O 96%"}, {"frequency_cm-1": 273, "symmetry": "E (⊥ c)", "relative_intensity": 39, "raman_active": true, "kinetic_energy": "O 77%, W 22%"}, {"frequency_cm-1": 279, "symmetry": "A2 (∥ c)", "relative_intensity": 12, "raman_active": false, "kinetic_energy": "O 83%"}, {"frequency_cm-1": 329, "symmetry": "A1", "relative_intensity": null, "raman_active": true, "kinetic_energy": "O 100%"}, {"frequency_cm-1": 371, "symmetry": "E (⊥ c)", "relative_intensity": 29, "raman_active": true, "kinetic_energy": "O 75%"}, {"frequency_cm-1": 449, "symmetry": "E (⊥ c)", "relative_intensity": 65, "raman_active": true, "kinetic_energy": "Al 67%, O 33%", "motion": "stretches Al–O"}, {"frequency_cm-1": 494, "symmetry": "E (⊥ c)", "relative_intensity": 100, "raman_active": true, "kinetic_energy": "O 90%", "motion": "stretches Al–O and W–O"}, {"frequency_cm-1": 512, "symmetry": "A2 (∥ c)", "relative_intensity": 26, "raman_active": false, "kinetic_energy": "O 59%, Al 38%", "motion": "stretches Al–O"}, {"frequency_cm-1": 593, "symmetry": "E (⊥ c)", "relative_intensity": 3, "raman_active": true, "kinetic_energy": "O 99%", "motion": "stretches W–O"}, {"frequency_cm-1": 627, "symmetry": "A2 (∥ c)", "relative_intensity": 48, "raman_active": false, "kinetic_energy": "O 86%", "motion": "stretches W–O"}, {"frequency_cm-1": 634, "symmetry": "A1", "relative_intensity": null, "raman_active": true, "kinetic_energy": "O 100%", "motion": "stretches Al–O"}, {"frequency_cm-1": 650, "symmetry": "E (⊥ c)", "relative_intensity": 14, "raman_active": true, "kinetic_energy": "O 93%", "motion": "stretches W–O"}, {"frequency_cm-1": 823, "symmetry": "A1", "relative_intensity": null, "raman_active": true, "kinetic_energy": "O 100%", "motion": "stretches W–O"}]}, "ground_state": {"method": "r²SCAN", "program": "dft", "energy_above_hull_meV_per_atom": 41, "magnetic_order": "none"}, "notes_on_the_results": {"notes": ["The Born charges, as means over directions and each element's atoms, are 4.66 for La, 3.00 for Al, 6.83 for W and −2.41 for O. A line's dipole needn't follow from the mean Born charges, since their principal values run from 1.57 to 3.71 for Al and from −3.95 to −1.17 for O."]}, "run_times": {"this_property": ["r²SCAN DFPT Γ-point phonons, permittivity and Born charges with their ground state (9 atoms, 96 k-points, further k-points of its own for the field's response): 13 s on 16 vCPUs (AMD EPYC)."]}}